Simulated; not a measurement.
{"formula": "ZrCo5", "space_group": "P6/mmm", "property": "relaxed structure and formation energy", "method": {"name": "r²SCAN", "program": "dft", "known_error": "On magnetic metals in our tests, it missed measured formation enthalpies by 0.08 eV per atom and volumes by 2% on average. Its competing phases and elements may have used any of our builds. Put on one zero, their energies agreed within 0.13 meV per atom in nine of ten, but about one magnetic run in fifty ended in another state."}, "notes": ["A learned potential took the relaxation's first steps, and DFT finished it. No distortion of lower symmetry was looked for, except any that an order of spins or orbitals brings, so the crystal may be unstable against one.", "The hull is built from a list of measured and predicted phases of these elements, in the same method. Most of those were relaxed by a learned potential and then loosely by DFT, which in a few left the potential's cell as it was.", "In our tests the cohesive energies of 22 transition metals missed by 0.4 eV per atom on average, and a compound carries its elements' errors in proportion.", "The states at the Fermi level are averaged over about 0.1 eV.", "A label such as Co1 counts that element's sites, in the structure's order.", "The formation energy is relative to ω-Zr (lower in r²SCAN than its usual form) and ferromagnetic fcc Co (lower in r²SCAN than its usual form).", "r²SCAN puts the magnetic metals Cr, Fe and Co too low in energy beside many of their compounds, so one that has been made can seem unstable, most of all where that element is among its competing phases. In our tests, the formation energies of CoSb, Co₂P, Zr₂Co, HfCo₂, FeGe, FeSi and Cr₃Si lay about 0.1 to 0.2 eV per atom above measured ones, but those of Pt's alloys with Cr or Fe (CrPt₃, FePt, FePt₃ and Fe₃Pt) lay about as far below.", "r²SCAN can give a metal moments that are too large, or that the real one lacks, and can choose the wrong order."], "structure": {"cell": {"a": 4.757, "c": 3.952}, "sites": [["Zr", "1a", 0, 0, 0], ["Co", "2c", "1/3", "2/3", 0], ["Co", "3g", 0.5, 0, 0.5]], "relaxed_in": "r²SCAN", "before_relaxation": {"source": "a calculated one from the Alexandria database", "space_group": "P6/mmm", "cell": {"a": 4.764, "c": 3.958}, "sites": [["Zr", "1a", 0, 0, 0], ["Co", "2c", "1/3", "2/3", 0], ["Co", "3g", 0.5, 0, 0.5]]}}, "values": {"formation_energy_eV_per_atom": -0.085, "energy_above_hull_meV_per_atom": 73, "cohesive_energy_eV_per_atom": 4.97, "band_gap_eV": 0.0, "states_at_fermi_level_per_eV_per_atom": 1.07, "unenhanced_sommerfeld_coefficient_mJ_per_K2_per_mol_of_atoms": 2.53, "density_g_per_cm3": 8.27, "volume_Å3_per_atom": 12.91, "magnetic_order": "ferromagnetic", "kind_of_order_is_decided_in_this_method": true, "net_moment_μB_per_formula_unit": 7.46, "dimensions_of_bonding": 3, "is_polar": false, "nearest_neighbours_Å": {"Co–Co": 2.38, "Zr–Co": 2.75}, "neighbours": {"Zr": "18 Co (6 at 2.75 and 12 at 3.09 Å)", "Co1": "9 Co (6 at 2.41 and 3 at 2.75 Å) and 3 Zr at 2.75 Å", "Co2": "8 Co (4 at 2.38 and 4 at 2.41 Å) and 4 Zr at 3.09 Å [icosahedron]"}, "shortest_distances_of_other_pairs_Å": {"Zr–Zr": 3.95}, "lowest_mixture_of_other_formulas": [{"formula": "Zr6Co23", "space_group": "Fm-3m", "share_of_atoms": 0.806, "formation_energy_eV_per_atom": -0.195, "structure_is_from": "the Materials Project"}, {"formula": "Co", "share_of_atoms": 0.194}], "energy_above_that_mixture_meV_per_atom": 73}, "notes_on_the_results": {"notes": ["Another structure of this formula, one built by analogy with a form of ZrNi₅, in space group F-43m, lies 21 meV per atom below the crystal. That structure has a formation energy of −0.105 eV per atom and 12.6 Å³ per atom, and is listed with 6 atoms in its primitive cell. On its own mesh of k-points, that structure's gap is zero in r²SCAN."]}, "run_times": {"relaxation_and_ground_state": ["The learned potential PET-OMat, first guess at the structure, which DFT may not use (6 atoms): 7 s on 4 vCPUs (AMD EPYC).", "r²SCAN single point, 2 runs (6 atoms, spin-polarised): 12 s (150 k-points) and 16 s (640 k-points, light settings) on 4 vCPUs (AMD EPYC).", "r²SCAN relaxation, 5 runs (spin-polarised): from 9 s (6 atoms, 640 k-points, 6 steps) to 64 s (12 atoms, 726 k-points, 6 steps) on 16 vCPUs (Intel Xeon), summing to 2.0 min.", "r²SCAN single point, 10 runs: from 5 s (6 atoms, 640 k-points, light settings) to 69 s (6 atoms, 640 k-points, spin-polarised, light settings) on 4 vCPUs (AMD EPYC), summing to 3.0 min.", "r²SCAN single point, 4 runs (12 atoms, spin-polarised): from 18 s (726 k-points) to 25 s (384 k-points, light settings) on 16 vCPUs (Intel Xeon), summing to 82 s.", "r²SCAN single point with band energies (6 atoms, 1,573 k-points, bands at 234 k-points, spin-polarised): 14 s on 16 vCPUs (Intel Xeon).", "Together these used 72 vCPU-minutes."]}}